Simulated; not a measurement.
{"formula": "Ag2S2O7", "space_group": "P-1", "property": "Seebeck coefficient against doping and temperature", "of": {"carriers": "electrons"}, "method": {"name": "Boltzmann equation at a constant relaxation time, on HSE06's bands with spin–orbit coupling, as our own script fitted them to its levels and r²SCAN's", "program": "The DFT code and BoltzTraP2 26.3.1"}, "notes": ["BoltzTraP2 interpolated the bands from 216 k-points that symmetry leaves distinct, and misses further points near the edges by about 1 meV.", "Each mass is that of one parabolic band with as many electrons and the same conductivity or Seebeck coefficient.", "The values without an axis are for grains of all orientations side by side. In so low a symmetry the axes are the conductivity's principal ones, which are found anew at each doping and temperature.", "While one sign of carrier conducts, the coefficient depends on how the relaxation time changes with energy, and not on its length. The second set of values has scattering in proportion to the density of states, which in doped crystals missed measurements by more, nearly always falling short, and sometimes had the wrong sign.", "The highest power factor is sought among the dopings of 10¹⁷ to 10²¹ per cm³ that give the coefficient the carriers' own sign, and leave the Fermi level within 0.5 eV of the gap.", "Doping only moves the Fermi level in the static crystal's bands, which is crude at 10²¹ per cm³. Phonon drag and polarons are left out, and whether the crystal can be so doped or so heated isn't calculated.", "The remaining notes are on the crystal's structure and ground state.", "r²SCAN puts Cu's and Ag's filled d levels too high, so such a compound's gap is typically 0.8 to 1.5 eV too narrow, and can close."], "caution": "Some of these results are doubtful; see the notes after them.", "values": {"net_doping_per_cm3": [1e+18, 1e+19, 1e+20, 1e+21], "seebeck_coefficient_microvolt_per_K": {"300 K": [-406, -215, -70, null], "600 K": [-496, -300, -126, null], "900 K": [-549, -352, -168, null]}, "seebeck_coefficient_with_scattering_by_density_of_states_microvolt_per_K": {"300 K": [-356, -172, -45, null], "600 K": [-447, -253, -89, null], "900 K": [-499, -303, -124, null]}, "seebeck_coefficient_by_axis_microvolt_per_K": {"best conducting": {"300 K": [-406, -215, -70, null], "600 K": [-496, -301, -126, null], "900 K": [-550, -353, -169, null]}, "second": {"300 K": [-405, -214, -69, null], "600 K": [-495, -299, -125, null], "900 K": [-548, -351, -167, null]}, "third": {"300 K": [-406, -215, -70, null], "600 K": [-496, -301, -126, null], "900 K": [-550, -353, -168, null]}}, "conductivity_over_relaxation_time_1e18_per_ohm_m_s": {"300 K": [0.055, 0.55, 5.3, null], "600 K": [0.053, 0.53, 5.2, null], "900 K": [0.052, 0.52, 5.1, null]}, "conductivity_over_relaxation_time_by_axis_1e18_per_ohm_m_s": {"best conducting": {"300 K": [0.056, 0.56, 5.4, null], "600 K": [0.055, 0.55, 5.4, null], "900 K": [0.054, 0.54, 5.3, null]}, "second": {"300 K": [0.055, 0.55, 5.2, null], "600 K": [0.053, 0.53, 5.1, null], "900 K": [0.051, 0.51, 5.0, null]}, "third": {"300 K": [0.053, 0.53, 5.1, null], "600 K": [0.052, 0.52, 5.0, null], "900 K": [0.051, 0.51, 4.9, null]}}, "fermi_level_above_the_conduction_band_bottom_eV": {"300 K": [-0.06, 0.01, 0.15, null], "600 K": [-0.17, -0.04, 0.13, null], "900 K": [-0.3, -0.12, 0.11, null]}, "conductivity_mass_in_electron_masses": {"300 K": [0.51, 0.52, 0.54, null], "600 K": [0.53, 0.53, 0.54, null], "900 K": [0.54, 0.54, 0.56, null]}, "seebeck_mass_in_electron_masses": {"300 K": [0.5, 0.51, 0.51, null], "600 K": [0.51, 0.51, 0.52, null], "900 K": [0.51, 0.51, 0.52, null]}, "highest_power_factor_over_relaxation_time_1e10_W_per_m_K2_s": {"300 K": 3.0, "600 K": 8.2, "900 K": 15}, "doping_at_that_power_factor_per_cm3": {"300 K": 3e+19, "600 K": 9e+19, "900 K": 2e+20}, "seebeck_coefficient_at_that_power_factor_microvolt_per_K": {"300 K": -129, "600 K": -136, "900 K": -136}, "gap_of_these_bands_eV": 4.38}, "structure": {"cell": {"a": 6.783, "b": 6.818, "c": 6.924, "alpha": 87.13, "beta": 63.37, "gamma": 85.08}, "sites": [["Ag", "2i", 0.2022, 0.3806, 0.2889], ["Ag", "2i", 0.205, 0.8697, 0.9328], ["S", "2i", 0.2895, 0.3759, 0.777], ["S", "2i", 0.3012, 0.8766, 0.3793], ["O", "2i", 0.1431, 0.9025, 0.6031], ["O", "2i", 0.1612, 0.4405, 0.663], ["O", "2i", 0.1804, 0.2393, 0.9578], ["O", "2i", 0.2374, 0.7498, 0.2573], ["O", "2i", 0.3836, 0.5313, 0.8376], ["O", "2i", 0.3941, 0.0557, 0.2632], ["O", "2i", 0.4931, 0.2481, 0.5909]], "relaxed_in": "r²SCAN", "starting_structure": "a calculated one from the Materials Project"}, "ground_state": {"method": "r²SCAN", "program": "dft", "energy_above_hull_meV_per_atom": 0, "magnetic_order": "none"}, "notes_on_the_results": {"notes": ["The bands are r²SCAN's, corrected by a fit to HSE06's own levels at 44 k-points. Near the edges the fit misses a point that is left out of it by about 3 meV, on average.", "The bands have a gap of 4.38 eV, against a gap of 2.95 eV in r²SCAN with spin–orbit coupling.", "Within 0.3 eV of their bottom, the conduction bands have minima at Γ (one valley).", "A null Seebeck coefficient at one doping is where the Fermi level would lie over 0.5 eV beyond the gap, which wasn't calculated."], "on_the_method": {"known_error": "In our only tests with gaps over 1 eV in r²SCAN, on three oxides and TiCoSb, whose gaps reach 2.2 eV, it fell short of all 14 measured coefficients, typically by a third."}}, "run_times": {"this_property": ["r²SCAN+SOC single point with band energies, 6 runs (22 atoms, 36 k-points): from 20 s (bands at 20 k-points) to 52 s (bands at 55 k-points) on 16 vCPUs (AMD EPYC), summing to 4.0 min.", "Gaussian-process model of a hybrid's correction to the bands, 3 runs: 1 to 2 s each on 4 vCPUs, summing to 4 s.", "HSE06+SOC single point with band energies, 5 runs (22 atoms, 3×3×3 k-mesh, bands at 6 k-points, light settings): 2.3 to 2.7 min each on 32 vCPUs (AMD EPYC), summing to 13 min.", "BoltzTraP2, band interpolation and Boltzmann transport (22 atoms, 16 bands, 216 irreducible k-points): 9 s on 4 vCPUs (AMD EPYC).", "BoltzTraP2, band interpolation and search for valleys (22 atoms, 16 bands, 216 irreducible k-points): 4 s on 4 vCPUs (AMD EPYC).", "Together these used 7.8 vCPU-hours."]}}